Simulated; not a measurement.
{"material": "amorphous Sb₃₅Se₃₅Te₃₀", "nominal_atomic_percent": {"Sb": 35.0, "Se": 35.0, "Te": 30.0}, "how_its_cells_were_made": "A learned potential (a NEP) cooled 6 melts of about 99 atoms (starting temperature 1200 K) at 0.7 to 2.1 K/ps, under 0.3 GPa, and another, PET-MAD, annealed them. VASP, in r²SCAN+rVV10 without spin, then relaxed each glass's atoms and volume at 0 K. The melts were cooled under a load, which was chosen to bring six trial glasses near their measured densities. So fast a quench leaves more disorder than a real glass has, and the composition may really crystallise or unmix.", "remarks": ["Some of these results are doubtful; see the notes after them."], "cell": "Number 2 of 5. One cell's values scatter about the glass's.", "atoms_in_the_cell": {"Sb": 34, "Se": 34, "Te": 29}, "structure": {"method": "A learned potential's quench, last relaxed in r²SCAN+rVV10 by our DFT code.", "cubic_cell_side_angstrom": 14.669, "positions_angstrom": {"Sb": [[7.75, 6.32, 8.48], [14.32, 8.48, 0.79], [6.3, 6.66, 1.94], [3.65, 12.74, 7.12], [10.33, 7.48, 0.41], [12.85, 14.19, 9.38], [14.09, 12.06, 12.68], [14.09, 3.33, 2.75], [4.23, 3.96, 7.7], [0.84, 10.28, 9.43], [3.81, 7.79, 8.86], [13.49, 10.51, 5.97], [1.22, 1.75, 5.79], [3.15, 3.68, 11.55], [0.07, 1.49, 11.4], [4.86, 14.22, 10.6], [0.78, 5.43, 8.2], [7.19, 1.59, 8.84], [8.71, 4.58, 4.5], [8.53, 13.19, 0.12], [5.66, 1.19, 0.39], [5.54, 10.09, 4.97], [10.89, 3.87, 8.23], [1.65, 11.66, 4.07], [11.43, 10.84, 2.8], [9.01, 13.83, 4.03], [2.08, 2.62, 0.3], [9.68, 2.52, 1.26], [10.89, 4.44, 12.66], [11.08, 0.3, 12.94], [7.06, 11.06, 8.45], [11.85, 1.12, 5.17], [12.07, 7.96, 8.62], [3.35, 8.94, 1.81]], "Se": [[1.38, 12.35, 11.05], [8.4, 7.1, 3.32], [7.38, 13.9, 9.98], [6.61, 8.83, 7.03], [11.8, 6.88, 12.97], [5.53, 6.19, 10.05], [6.93, 11.97, 13.08], [13.23, 1.25, 7.48], [14.63, 12.14, 7.73], [4.94, 1.05, 7.57], [10.87, 3.97, 3.12], [6.71, 4.65, 6.73], [8.98, 4.46, 9.93], [3.17, 6.33, 6.79], [8.5, 0.84, 13.5], [11.47, 1.53, 10.72], [4.06, 4.02, 14.04], [3.81, 11.42, 2.64], [1.77, 6.79, 10.21], [1.63, 3.02, 8.7], [6.13, 12.54, 6.24], [11.62, 9.99, 0.35], [3.2, 10.25, 6.23], [11.95, 2.78, 14.47], [1.65, 4.51, 2.09], [6.7, 13.87, 1.8], [3.52, 0.91, 1.76], [11.18, 13.29, 5.54], [10.72, 0.09, 2.29], [0.4, 1.0, 3.39], [2.6, 1.18, 12.09], [2.9, 13.93, 4.9], [4.49, 7.5, 3.72], [14.31, 8.32, 7.18]], "Te": [[5.87, 1.75, 4.86], [11.61, 8.38, 4.27], [14.21, 0.0, 13.8], [1.73, 6.92, 14.19], [10.31, 6.07, 6.49], [8.99, 9.04, 10.06], [9.32, 1.94, 6.15], [14.24, 4.18, 5.43], [8.44, 7.55, 12.31], [14.42, 12.5, 1.94], [12.56, 6.49, 1.97], [0.21, 4.03, 12.56], [10.76, 10.06, 6.58], [10.59, 12.31, 11.59], [1.31, 11.1, 0.03], [13.09, 9.64, 10.7], [5.94, 2.35, 11.28], [8.61, 11.14, 3.05], [6.71, 3.15, 2.49], [2.4, 9.1, 12.64], [6.39, 9.18, 0.57], [4.8, 13.31, 13.33], [4.75, 11.15, 9.98], [8.57, 4.89, 14.28], [3.59, 3.39, 4.93], [0.89, 8.61, 3.34], [12.93, 5.4, 9.8], [5.73, 8.05, 12.76], [10.47, 12.83, 8.85]]}}, "density": {"method": "The volume that VASP's r²SCAN+rVV10 gave after the learned potential's quench.", "known_error": "It was about 4% under the measured density in 32 chalcogenide glasses and films.", "g_per_cm3": 5.54}, "thermal_conductivity": {"method": "Calculated by the harmonic theory of Allen and Feldman, in r²SCAN+rVV10 without spin, by our plane-wave PAW DFT code. That relaxed the cell's atoms again at its volume, to 0.003 eV/Å, and found its force constants by perturbation theory, at 300 eV and Γ. They were interpolated to 4×4×4 wavevectors. The long-ranged forces of the Born charges are left out in this cell, where the filled and empty levels at that k-point, which may be a defect's, lie within 0.5 eV, and the levels there are smeared by 0.05 eV. A mode's diffusivity sums its couplings to the others by the heat flux, and we gave that sum's delta function a Gaussian's standard deviation of 0.31 meV, which is four spacings of the lower half of the modes. The modes have Bose–Einstein statistics, and the structure is frozen at every temperature. Anharmonicity, the long free paths of sound waves, any electrons' heat and a film's interfaces are left out.", "known_error": "It usually reads low, and it failed its check on changes. For about 35 chalcogenide glasses and films at room temperature, it gave a median of about 0.75 of the measured value, and 0.6 to 1.15 for eight in ten. Most bulk selenides read about 0.7, as did Ge₂Sb₂Te₅, the best-measured film, while one laboratory's films and two Te-rich glasses mostly read high. It followed the changes among bulk Ge–Ga–Se glasses, but among like tellurides it did worse than assuming none. Other temperatures are unchecked, and many such glasses soften or crystallise below 600 K.", "at_300_k_w_per_m_k": 0.162, "along_x_y_and_z_at_300_k_w_per_m_k": [0.154, 0.151, 0.181], "by_temperature_w_per_m_k": {"100 K": 0.149, "150 K": 0.157, "200 K": 0.16, "250 K": 0.161, "300 K": 0.162, "400 K": 0.162, "500 K": 0.163, "600 K": 0.163}}, "notes_on_the_results": {"remarks": ["1 of the 6 melts showed Bragg peaks at first, and ended amorphous only when cooled again, faster.", "1 of the 6 melts ended with crystallites or stacked layers, and is left out."]}, "run_times": ["r²SCAN+rVV10 relaxation, perturbation theory and Allen–Feldman sums in our DFT code (97 atoms): 947 s on 16 vCPUs (AMD EPYC)."]}